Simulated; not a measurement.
{"formula": "CsCaTmBr6", "space_group": "P312", "property": "electric field gradients and quadrupole couplings", "method": {"name": "r²SCAN+rVV10", "program": "our DFT code", "known_error": "In our tests on 74 crystals, 83 quadrupole couplings of various elements lay typically 10% from the measured ones, and within 25% four times in five, though small ones can be far off."}, "notes": ["The gradients are for atoms at rest. Vzz is the tensor's principal value of largest size. A coupling is the size of eQVzz/h, for the isotope's tabulated quadrupole moment Q (Stone, IAEA, INDC(NDS)-0833, 2021).", "Any hyperfine field from the 4f moments of Tm is left out.", "The remaining notes are on the crystal's structure and ground state.", "Tm is calculated as trivalent, with its 4f electrons held in the core, so their moment and levels are left out. Its PAW file is pslibrary's, regenerated with an added f projector that was set by agreement with VASP.", "Tm's empty 4f level may really lie below the conduction band, and narrow the gap.", "The gap in r²SCAN+rVV10 is usually too narrow, unless a real 4f level lies inside it."], "caution": "Some of these results are doubtful; see the notes after them.", "structure": {"cell": {"a": 7.32, "c": 7.775}, "sites": [["Cs", "1a", 0, 0, 0], ["Ca", "1d", "1/3", "2/3", 0.5], ["Tm", "1f", "2/3", "1/3", 0.5], ["Br", "6l", 0.3812, 0.0128, 0.7083]], "relaxed_in": "r²SCAN+rVV10", "starting_structure": "a calculated one from the Alexandria database"}, "values": {"sites": {"Cs": {"Vzz_1e21_V_per_m2": -3.06, "asymmetry": 0.0, "isotope": "133Cs", "quadrupole_coupling_size_MHz": 0.254, "highest_NQR_line_MHz": 0.054}, "Ca": {"Vzz_1e21_V_per_m2": 0.147, "asymmetry": 0.0, "isotope": "43Ca", "quadrupole_coupling_size_MHz": 0.145, "highest_NQR_line_MHz": 0.031}, "Tm": {"Vzz_1e21_V_per_m2": null}, "Br": {"Vzz_1e21_V_per_m2": -7.34, "asymmetry": 0.99, "isotope": "79Br", "quadrupole_coupling_size_MHz": 54.8, "highest_NQR_line_MHz": 31.6}}}, "ground_state": {"method": "r²SCAN+rVV10", "program": "our DFT code", "energy_above_hull_meV_per_atom": 31, "magnetic_order_without_4f_moments": "none"}, "notes_on_the_results": {"notes": ["In 10²¹ V/m², Vzz comes out as −1.96 (asymmetry 0.00) at Tm. That isn't given as a value, since the 4f electrons are frozen as a round shell, which leaves out their own gradient.", "By Löwdin's projections, Br's p orbital along the axis of Vzz holds 1.87 electrons, and the two across it 1.79 each on average. These counts move charge from anions to cations, so they compare only between sites with like neighbours, and to about 0.03 electron. In our tests an imbalance of under 0.2 electron followed the gradient poorly.", "Where the asymmetry is near 1, Vzz's sign and axis say little."]}, "run_times": {"this_property": ["Our DFT code, r²SCAN+rVV10 single point with electric field gradients (9 atoms, 5×5×5 k-mesh): 34 s on 4 vCPUs (Intel Xeon).", "Our DFT code, r²SCAN+rVV10 single point (9 atoms, 5×5×5 k-mesh): 36 s on 4 vCPUs (Intel Xeon).", "Together these used 4.7 vCPU-minutes."]}}